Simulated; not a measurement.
{"formula": "Nb2MnRu", "space_group": "P4/mmm", "property": "electric field gradients and quadrupole couplings", "method": {"name": "r²SCAN", "program": "dft", "known_error": "In our tests on 74 crystals, 83 quadrupole couplings of various elements lay typically 10% from the measured ones, and within 25% four times in five, though small ones can be far off."}, "notes": ["The gradients are for atoms at rest. Vzz is the tensor's principal value of largest size. A coupling is the size of eQVzz/h, for the isotope's tabulated quadrupole moment Q (Stone, IAEA, INDC(NDS)-0833, 2021)."], "caution": "Some of these results are doubtful; see the notes after them.", "structure": {"cell": {"a": 3.093, "c": 6.259}, "sites": [["Nb", "2g", 0, 0, 0.2373], ["Mn", "1c", 0.5, 0.5, 0], ["Ru", "1d", 0.5, 0.5, 0.5]], "relaxed_in": "r²SCAN", "starting_structure": "a calculated one from the Alexandria database"}, "values": {"sites": {"Nb": {"Vzz_1e21_V_per_m2": -0.31, "asymmetry": 0.0, "Vzz_axis": "along c", "isotope": "93Nb", "quadrupole_coupling_size_MHz": 2.43, "highest_NQR_line_MHz": 0.405}, "Mn": {"Vzz_1e21_V_per_m2": 0.63, "asymmetry": 0.0, "isotope": "55Mn", "quadrupole_coupling_size_MHz": 5.02, "highest_NQR_line_MHz": 1.51}, "Ru": {"Vzz_1e21_V_per_m2": 0.34, "asymmetry": 0.0, "isotope": "101Ru", "quadrupole_coupling_size_MHz": 3.8, "highest_NQR_line_MHz": 1.14}}}, "ground_state": {"method": "r²SCAN", "program": "dft", "energy_above_hull_meV_per_atom": 88, "magnetic_order": "none"}, "notes_on_the_results": {"notes": ["At Nb, a coarser mesh of k-points changes the gradient by 15%.", "By Löwdin's projections, Nb's d orbitals hold 4.24 electrons, and dxy + dx²−y² − (dxz + dyz)/2 − dz² is −0.01, with z along the axis of Vzz. These counts move charge from anions to cations, so they compare only between sites with like neighbours, and to about 0.03 electron. A positive imbalance makes Vzz more positive, but uneven p orbitals, which aren't counted, often outweigh it.", "At Mn and Ru, a coarser mesh of k-points may change the gradient by up to a quarter, or by 0.04 × 10²¹ V/m² where it is small."]}, "run_times": {"this_property": ["r²SCAN single point with electric field gradients (4 atoms, 16,224 k-points): 17 s on 16 vCPUs (AMD EPYC).", "r²SCAN single point with electric field gradients (4 atoms, 6,084 k-points): 27 s on 4 vCPUs (Intel Xeon).", "r²SCAN single point (4 atoms, 3,388 k-points): 21 s on 4 vCPUs (Intel Xeon).", "Together these used 7.7 vCPU-minutes."]}}